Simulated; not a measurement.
{"formula": "BaMnO2Se", "space_group": "Cmcm", "property": "surface energy and band edges", "of": {"face": "(1 5 0)", "termination": "2 O, with Ba at 0.12 Å beneath it as cut"}, "method": {"name": "r²SCAN on a slab, with HSE06 for the band edges that are marked so", "program": "dft"}, "notes": ["The cut breaks 6.6 Ba–Se (3.28 to 3.32 Å), 4.4 Ba–O (2.79 to 2.80 Å) and 2.2 Mn–Se (2.38 Å) bonds per nm², for the two new faces together.", "The slab is bare and stoichiometric. A learned potential (PET-OMat) chose its cut and starting positions, from which r²SCAN relaxed it, with its middle held.", "The remaining notes are on the crystal's structure and ground state.", "r²SCAN can choose the wrong magnetic order, or give one to a crystal that really has none."], "caution": "Some of these results are doubtful; see the notes after them.", "values": {"surface_energy_J_per_m2": null, "ionisation_energy_eV": null, "electron_affinity_eV": null}, "structure": {"cell": {"a": 6.229, "b": 12.213, "c": 5.433}, "sites": [["Ba", "4c", 0, 0.1302, 0.25], ["Mn", "4c", 0, 0.5194, 0.25], ["O", "8e", 0.2977, 0, 0], ["Se", "4c", 0, 0.7141, 0.25]], "relaxed_in": "r²SCAN", "starting_structure": "a calculated one from the Alexandria database", "slab": {"atoms": 160, "thickness_A": 18.2, "surface_cell": {"a": 10.87, "b": 16.73, "gamma": 90.1}}}, "ground_state": {"method": "r²SCAN", "program": "dft", "energy_above_hull_meV_per_atom": 99, "magnetic_order": "antiferromagnetic"}, "notes_on_the_results": {"notes": ["The slab, or the cell that it's set against, may not have kept the crystal's state of spins and orbitals. So its figures are unreliable, and none is given as a value.", "The remaining notes are on the crystal's structure and ground state.", "The crystal's relaxation moved far from the starting structure.", "Without a U, the gap in r²SCAN of a compound with moments on an open d shell can be several times too narrow."], "on_the_method": {"known_error": "None applies, since it gives no value."}}, "run_times": {"this_property": ["The learned potential PET-OMat, first guess at the structure, which DFT may not use (20 atoms): 8 s on 4 vCPUs (Intel Xeon).", "The learned potential PET-OMat, screening and relaxations of candidate slabs, 4 runs: from 70 s (at most 96 atoms, 1 face) to 6.9 min (at most 96 atoms, 11 faces) on 16 vCPUs (AMD EPYC), summing to 14 min.", "r²SCAN relaxation in a fixed cell, 6 runs (spin-polarised, cell with vacuum): from 74 s (40 atoms, 12 k-points, 10 steps) to 14 min (100 atoms, 6 k-points, 11 steps) on 16 vCPUs, summing to 34 min.", "r²SCAN single point, 12 runs (spin-polarised): from 16 s (40 atoms, 6 k-points, cell with vacuum) to 15 min (160 atoms, 6 k-points, cell with vacuum) on 16 vCPUs, summing to 33 min.", "r²SCAN single point with band energies, 4 runs (spin-polarised): from 20 s (20 atoms, 64 k-points, bands at 1 k-point) to 10 min (160 atoms, 6 k-points, bands at 14 k-points, cell with vacuum) on 16 vCPUs, summing to 21 min.", "r²SCAN single point with band energies (20 atoms, 24 k-points, bands at 1 k-point, spin-polarised): 48 s on 4 vCPUs (Intel Xeon).", "HSE06 single point, 4 runs (spin-polarised): from 26 s (20 atoms, 24 k-points) to 39 min (80 atoms, 4 k-points, cell with vacuum) on 16 vCPUs, summing to 51 min.", "Together these used 41 vCPU-hours.", "These runs were for 3 cuts of its faces together."]}}